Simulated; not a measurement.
{"formula": "Sr3BiP", "space_group": "Pnma", "property": "surface energy and band edges", "of": {"face": "(0 1 0)", "termination": "half a plane of SrBi, with Sr at 2.20 Å beneath it as cut"}, "method": {"name": "r²SCAN+rVV10 on a slab, with HSE06 for the band edges that are marked so", "program": "dft", "known_error": "In our tests on ten faces, ionisation energies were on average 0.4 eV off in HSE06 and 0.8 in r²SCAN, and up to 1.1 and 1.7 too low (MgO), and seven faces' affinities 0.3 and 0.4 eV off on average, and up to 0.9 and 1.2; the surface energy is untested."}, "notes": ["The band edges are the crystal's own, and leave out the face's states in the gap.", "The cut leaves half of one plane on each side, and a face that ends in a whole plane can have very different values.", "The cut breaks 12.2 Sr–Bi (3.38 to 3.96 Å) and 3.1 Sr–P (2.96 Å) bonds per nm², for the two new faces together.", "The slab is bare and stoichiometric. A learned potential (PET-OMat) chose its cut and starting positions, from which r²SCAN+rVV10 relaxed it, with its middle held. A reconstruction may have been missed.", "The remaining notes are on the crystal's structure and ground state.", "Without spin–orbit coupling, the gap in r²SCAN+rVV10 of a compound of Pb, Bi or Po can be far wider than the real one, as it is in PbTe and Bi₂Te₃.", "With spin–orbit coupling a gap in r²SCAN+rVV10 is usually too narrow, so it needn't be nearer the real one than the gap without."], "caution": "Some of these results are doubtful; see the notes after them.", "values": {"surface_energy_J_per_m2": 0.99, "ionisation_energy_eV": 3.8, "electron_affinity_eV": 2.72, "ionisation_energy_hse06_eV": 3.92, "electron_affinity_hse06_eV": 2.72, "gap_at_face_eV": 0.4, "filled_surface_states_above_valence_top_eV": 0.41, "empty_surface_states_below_conduction_bottom_eV": 0.28, "tensile_surface_stress_averaged_over_directions_N_per_m": 0.0, "outer_atoms_move_out_from_slab_middle_A": {"Sr": 0.01, "Bi": -0.25}}, "structure": {"cell": {"a": 8.311, "b": 11.267, "c": 7.872}, "sites": [["Sr", "4c", 0.043, 0.25, 0.1076], ["Sr", "8d", 0.1959, 0.0546, 0.6923], ["Bi", "4c", 0.4317, 0.25, 0.9802], ["P", "4a", 0, 0, 0]], "relaxed_in": "r²SCAN+rVV10", "starting_structure": "a guess, made by putting other elements into another crystal's structure, and relaxing or resizing it with learned potentials", "slab": {"atoms": 40, "thickness_A": 22.5, "surface_cell": {"a": 7.87, "b": 8.31, "gamma": 90.0}}}, "ground_state": {"method": "r²SCAN+rVV10", "program": "dft", "energy_above_hull_meV_per_atom": 0, "magnetic_order": "none"}, "notes_on_the_results": {"notes": ["The values leave out spin–orbit coupling, which takes the crystal's gap from 1.09 to 0.85 eV, and can move both band edges.", "Another cut of this face, which the learned potential puts about as low or lower, wasn't calculated to the end or failed a check."]}, "run_times": {"this_property": ["The learned potential PET-OMat, first guess at the structure, which DFT may not use (20 atoms): 5 s on 4 vCPUs (AMD EPYC).", "The learned potential PET-OMat, screening and relaxations of candidate slabs, 3 runs (at most 128 atoms): from 28 s (1 face) to 6.8 min (13 faces) on 16 vCPUs (AMD EPYC), summing to 8.2 min.", "r²SCAN+rVV10 relaxation in a fixed cell, 6 runs (cell with vacuum): from 26 s (20 atoms, 6 k-points, 5 steps) to 1.7 min (60 atoms, 6 k-points, 6 steps) on 16 vCPUs (Intel Xeon), summing to 5.8 min.", "r²SCAN+rVV10 single point, 14 runs: from 11 s (20 atoms, 60 k-points) to 1.9 min (60 atoms, 12 k-points, cell with vacuum) on 16 vCPUs, summing to 11 min.", "r²SCAN+rVV10 single point, 2 runs (20 atoms): 29 s (3×3×3 k-mesh) and 32 s (6 k-points, cell with vacuum) on 4 vCPUs (Intel Xeon).", "r²SCAN+rVV10 single point with band energies, 3 runs (cell with vacuum): from 2.7 min (40 atoms, 16 k-points, bands at 16 k-points) to 4.6 min (60 atoms, 12 k-points, bands at 14 k-points) on 16 vCPUs (Intel Xeon), summing to 11 min.", "r²SCAN+rVV10 single point with band energies, 2 runs (20 atoms, bands at 1 k-point): 26 s (12 k-points) and 36 s (24 k-points) on 4 vCPUs (Intel Xeon).", "HSE06 single point (20 atoms, 3×3×3 k-mesh): 25 s on 32 vCPUs (Intel Xeon).", "HSE06 single point, 3 runs (cell with vacuum): from 92 s (20 atoms, 6 k-points) to 3.1 min (40 atoms, 6 k-points) on 16 vCPUs (Intel Xeon), summing to 7.2 min.", "Together these used 12 vCPU-hours.", "These runs were for 4 cuts of its faces together."]}}